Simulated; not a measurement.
{"formula": "WSi2", "space_group": "P6_222", "property": "pair of antisites", "of": {"defect": "Si and W on each other's sites", "charge": 0}, "method": {"name": "r²SCAN supercell, relaxed in a fixed cell", "program": "dft", "known_error": "It wasn't checked against measurement; in seven tests a larger cell changed it by up to 0.34 eV, and may change it by more where the two atoms aren't neighbours or leave their sites."}, "notes": ["Two nearby atoms of unlike elements, from among Si and W, were exchanged in a supercell of 72 atoms that repeats every 10.3 Å, and all atoms were relaxed in the fixed cell.", "Only the neutral defect was calculated, though in a crystal with a gap a charged one may cost less.", "The values leave out spin–orbit coupling.", "The remaining notes are on the crystal's structure and ground state.", "A real form can lie above another if it is made at high pressure or temperature. DFT can also misrank two forms, as r²SCAN puts rutile above anatase, and hcp Co above bcc.", "In an intermetallic compound, boride, carbide or silicide of a transition metal, the gap in r²SCAN can be too wide as well as too narrow."], "values": {"energy_to_exchange_two_nearby_atoms_eV": 4.65}, "structure": {"cell": {"a": 4.58, "c": 6.609}, "sites": [["W", "3c", 0.5, 0, 0], ["Si", "6i", 0.1636, 0.3272, 0]], "relaxed_in": "r²SCAN", "starting_structure": "a calculated one from the Materials Project"}, "ground_state": {"method": "r²SCAN", "program": "dft", "energy_above_hull_meV_per_atom": 72, "magnetic_order": "none"}, "notes_on_the_results": {"notes": ["The cheapest pair is Si–W (2.67 Å), whose exchange takes 4.65 eV.", "The mean distance to the atoms that were nearest to each site goes from 2.61 to 2.72 Å with W on Si's site (4 W and 6 Si, which end at 2.45 to 3.08 Å) and from 2.62 to 2.62 Å with Si on W's site (1 W and 9 Si, which end at 2.41 to 2.99 Å). The distances that shorten by 0.4 Å or more, to under 3.6 Å, are 4 Si–W from 3.19 to 2.74 Å. One W atom moves by 0.6 Å.", "The crystal's gap in r²SCAN is 0.12 eV, and the swap leaves 2.0 empty states in it, about 0.0 eV above the valence band (from −0.5 to 0.1 eV in this cell).", "A learned potential (PET-OMat) gave DFT its first guesses, and found no other low minimum by pushing the atoms around this pair, leaving aside any in which it goes back. Also relaxed: Si–W (2.63 Å), 0.58 eV higher; Si–W (2.58 Å), 0.63 eV higher.", "The remaining notes are on the crystal's structure and ground state.", "The crystal lies 72 meV per atom above another structure of this formula, a measured one (COD 1532195) in space group I4/mmm."]}, "run_times": {"this_property": ["The learned potential PET-OMat, relaxations of a supercell with an antisite pair (72 atoms, 3 defect positions): 34 s on 16 vCPUs (AMD EPYC).", "r²SCAN relaxation in a fixed cell, 4 runs (72 atoms, 16 k-points): from 42 s (4 steps) to 2.2 min (6 steps) on 16 vCPUs, summing to 5.4 min.", "r²SCAN single point, 7 runs (72 atoms): from 56 s to 83 s (both of those: 16 k-points, spin-polarised) on 16 vCPUs (AMD EPYC), summing to 8.0 min.", "r²SCAN single point, 2 runs (9 atoms): 10 s (128 k-points) and 14 s (360 k-points) on 4 vCPUs (AMD EPYC).", "Together these used 3.7 vCPU-hours.", "Its runs, timed or not, include those on the perfect crystal."]}}